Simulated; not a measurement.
{"formula": "Li2Ge2O5", "space_group": "Ccc2", "property": "refractive index and optical absorption", "method": {"name": "r²SCAN by independent particles, moved to HSE06's gap, without excitons, local fields, phonons or spin–orbit coupling", "program": "dft", "known_error": "In our tests on 54 crystals with direct gaps over 1.2 eV, it missed the refractive index measured below the gap by 3% on average, while Abbe numbers were about a quarter too high, and absorption near the edge was often only half the measured."}, "notes": ["The remaining notes are on the crystal's structure and ground state.", "The gap in r²SCAN is typically 20 to 30% too narrow, by our tests."], "values": {"refractive_index_at_long_wavelengths": 1.63, "electronic_permittivity": 2.66, "refractive_index_at_589_nm": 1.65, "refractive_index_at_589_nm_by_polarisation": {"along a": 1.64, "along b": 1.65, "along c": 1.65}, "birefringence_at_long_wavelengths": 0.008, "birefringence_at_589_nm": 0.009, "abbe_number": 50, "onset_of_direct_absorption_at_1_per_μm_eV": 5.53, "onset_above_band_gap_eV": 0.2, "onset_of_direct_absorption_at_10_per_μm_eV": 6.5, "direct_absorption_at_589_nm_per_μm": 0, "efficiency_of_an_ideal_solar_cell_0.5_μm_thick_by_direct_absorption_percent": 0.0}, "structure": {"cell": {"a": 5.945, "b": 15.299, "c": 4.959}, "sites": [["Li", "8d", 0.1499, 0.0553, 0], ["Ge", "8d", 0.1602, 0.3541, 0.4949], ["O", "4c", 0.25, 0.25, 0.4032], ["O", "8d", 0.113, 0.3653, 0.8471], ["O", "8d", 0.1609, 0.0666, 0.3868]], "relaxed_in": "r²SCAN", "starting_structure": "a calculated one from the Materials Project"}, "ground_state": {"method": "r²SCAN", "program": "dft", "energy_above_hull_meV_per_atom": 26, "magnetic_order": "none"}, "notes_on_the_results": {"notes": ["Every transition is moved up by 1.20 eV, which makes the least direct gap 5.48 eV, as in HSE06. The band gap in HSE06 is 5.33 eV, and without phonons nothing is absorbed between the two.", "The transition across r²SCAN's least direct gap, at Γ, is allowed: its Kane energy 2|p|²/m is 1.72 eV, as a mean over polarisations (0.00 along a, 1.3 along b and 3.9 along c). That is summed over the 2 transitions within about 0.03 eV of the lowest.", "Some polarisation reaches 1 per μm at 5.51 eV, and at 5.66 eV all of them do, a spread of 0.15 eV. By axis, it is first reached at 5.66 eV along a, 5.52 eV along b and 5.51 eV along c.", "Up to 12 eV, the mean ε₂, smoothed by 0.1 eV, has a peak of 2.0 at 8.5 eV.", "The onsets share the error of HSE06's gap. In our tests on crystals other than halides to which it gave 4 to 6 eV, HSE06 missed 14 measured band gaps by 0.4 eV on average, nearly always too narrow, and 28 edges of absorption by as much, either way."]}, "run_times": {"this_property": ["HSE06 single point with band energies (18 atoms, 24 k-points, bands at 3 k-points): 35 s on 16 vCPUs (Intel Xeon).", "r²SCAN single point with independent-particle optics (18 atoms, 80 k-points, 40-point k-mesh for the optics, 115 bands, k·p interpolation between the k-points): 32 s on 4 vCPUs (AMD EPYC).", "r²SCAN single point with independent-particle optics (18 atoms, 80 k-points, 1 k-point for the optics, 31 empty bands): 33 s on 4 vCPUs (Intel Xeon).", "Together these used 14 vCPU-minutes."]}}